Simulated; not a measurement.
{"formula": "Sr2PdH4", "space_group": "Pnma", "property": "large polarons", "method": {"name": "r²SCAN, by Fröhlich's model and Feynman's solution of it, from the band masses, the Born charges and the vibrations at Γ", "program": "dft", "known_error": "In our tests on six simple semiconductors and halides, the electrons' coupling lay within 20% of the value that follows from measurements in five (listed by Devreese, arXiv:cond-mat/0004497) and was half of it in CuCl (whose measured phonon we took from memory), and holes, edges of d or f bands and compounds of Pb, Bi or Po weren't tested."}, "notes": ["Masses are in electron masses, at the polar phonons' energy from each band edge, and α is the Fröhlich coupling. The model leaves out short-range forces, which can trap a carrier whatever its α.", "Here k is in the reciprocal vectors of the cell that is given.", "The remaining notes are on the crystal's structure and ground state.", "The gap in r²SCAN is typically 20 to 30% too narrow, by our tests."], "values": {"electron_frohlich_coupling": null, "electron_polaron_binding_meV": null, "electron_polaron_mass_m_e": null, "hole_frohlich_coupling": 1.81, "hole_polaron_binding_meV": 81, "hole_polaron_mass_m_e": 1.2, "mean_longitudinal_polar_phonon_meV": 44}, "structure": {"cell": {"a": 7.614, "b": 5.49, "c": 9.693}, "sites": [["Sr", "4c", 0.0102, 0.25, 0.1689], ["Sr", "4c", 0.3502, 0.25, 0.9081], ["Pd", "4c", 0.2602, 0.25, 0.5835], ["H", "4c", 0.1766, 0.25, 0.4107], ["H", "4c", 0.4908, 0.25, 0.6013], ["H", "8d", 0.1751, 0.5162, 0.6571]], "relaxed_in": "r²SCAN", "starting_structure": "a calculated one from the Materials Project"}, "ground_state": {"method": "r²SCAN", "program": "dft", "energy_above_hull_meV_per_atom": 0, "magnetic_order": "none"}, "notes_on_the_results": {"notes": ["ε∞ is 5.87 and ε₀ is 14.0, and 1/ε∞ − 1/ε₀, as a mean over directions, is 0.0991. The longitudinal polar modes that screen most lie between 17 and 76 meV. One mean stands for them only roughly.", "Electrons, at a point near k = (0, 0.42, 0): the conductivity mass is 0.66, and α uses ⟨√m⟩² = 0.69. Summed over the polar modes, α is 1.56, and with a mean phonon of 44 meV the length √(ħ/2mω) is 11.2 Å. The polaron is bound by 69.8 meV, and its mass is 0.90. None of these numbers for the electrons counts as a value, since in r²SCAN another valley at the zone-boundary point k = (0, 0.5, 0.5), or a flat stretch of the band, lies within 0.05 eV of their edge, and the model leaves that out.", "Holes, at a point near k = (0, 0.19, 0): the conductivity mass is 0.84, and α uses ⟨√m⟩² = 0.93. Summed over the polar modes, α is 1.81, and with a mean phonon of 44 meV the length √(ħ/2mω) is 9.7 Å. The polaron is bound by 80.8 meV, and its mass is 1.2. With the band's anisotropy, the coupling is taken to add to the polaron's mass as α = 2.03 would in a round band. By direction and band, the masses run from about 0.54 to 2.4 or more, so one mass stands for them only roughly."]}, "run_times": {"this_property": ["r²SCAN DFPT Γ-point phonons, permittivity and Born charges with their ground state (28 atoms, 54 k-points, further k-points of its own for the field's response): 51 s on 16 vCPUs (AMD EPYC).", "r²SCAN single point with band energies, 2 runs (28 atoms, 24 k-points, bands at 99 k-points): 22 to 29 s each on 16 vCPUs (Intel Xeon).", "r²SCAN single point with band energies, 4 runs (28 atoms, 24 k-points): from 21 s (bands at 1 k-point) to 33 s (bands at 8 k-points) on 4 vCPUs (Intel Xeon), summing to 1.9 min.", "Together these used 35 vCPU-minutes."]}}